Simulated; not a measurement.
{"formula": "Y2Pt5Cu2Au", "space_group": "P4/mbm", "property": "orbital make-up of the electronic states", "method": {"name": "r²SCAN, with Löwdin's projections of the states", "program": "our DFT code", "known_error": "In our tests on 61 crystals, our DFT code and VASP agreed within 0.05 eV on a centre and 1 point on a share nine times in ten, but another choice of orbitals often changes a share by 10 to 60% of itself, and typically moves a centre by 0.1 eV, or by 0.3 for an early metal's d and 0.7 for a metal's p."}, "notes": ["Our DFT code projects the states on free atoms' orbitals, made orthogonal by Löwdin's method, and our own script averages over energy, so counts and shares are approximate.", "A shell's centre is the mean energy of the middle 80% of its filled states, over all its element's atoms, and its marks are the means around their 10% and 90% points. Its count includes its share of the bonds, so a formally empty shell has one too.", "Energies are from the Fermi level, and states are counted down to −12 eV, or −17 for Y 4d. A shell may have gaps between its marks, so its centre is a mean and needn't be a level. Weight in a distant band can pull a mark far out, and the centre too.", "Densities of states are of both spins, and are converged to about 5%, except beside narrow peaks and in dips. Those at the Fermi level are averaged over about 0.1 eV, so beside a steep edge they take in its tail.", "The rest of the states lies in shells that aren't named, such as most elements' outer s, or in no orbital, as between the atoms. Most metals' empty p shells aren't projected on, so their neighbours' counts and shares take in part of that weight.", "The d shell of Y is wide enough to take in part of the neighbours' states, so its weight in the filled states and at the Fermi level can be too high.", "These states are calculated without spin–orbit coupling, which would split Au 5d and Pt 5d."], "structure": {"cell": {"a": 9.226, "c": 3.954}, "sites": [["Y", "4g", 0.1789, 0.6789, 0], ["Pt", "2c", 0, 0.5, 0.5], ["Pt", "8j", 0.0689, 0.208, 0.5], ["Cu", "4g", 0.3809, 0.8809, 0], ["Au", "2a", 0, 0, 0]], "relaxed_in": "r²SCAN", "starting_structure": "a calculated one from the Alexandria database"}, "values": {"filled_shells": {"Y 4d": {"electrons_per_atom": 2.1, "centre_eV": -3.47, "lower_mark_eV": -6.0, "upper_mark_eV": -0.7}, "Pt 5d": {"electrons_per_atom": 9.1, "centre_eV": -3.21, "lower_mark_eV": -5.4, "upper_mark_eV": -1.2}, "Cu 3d": {"electrons_per_atom": 9.7, "centre_eV": -3.24, "lower_mark_eV": -4.8, "upper_mark_eV": -1.7}, "Au 5d": {"electrons_per_atom": 9.6, "centre_eV": -4.38, "lower_mark_eV": -5.8, "upper_mark_eV": -2.0}}, "states_at_the_fermi_level_per_eV_per_atom": 0.41, "mean_states_per_eV_per_atom_in_ranges_from_the_fermi_level": {"−1.5 to 0 eV": 0.7, "−0.3 to 0 eV": 0.41, "0 to 0.3 eV": 0.4, "0 to 1.5 eV": 0.33}, "shares_at_the_fermi_level_percent": {"Pt 5d": 33, "Y 4d": 23, "Cu 3d": 4, "Au 5d": 2, "the rest": 38}, "states_at_the_fermi_level_per_eV_per_atom_of_its_element": {"Y 4d": 0.47, "Pt 5d": 0.27, "Cu 3d": 0.077, "Au 5d": 0.064}}, "ground_state": {"method": "r²SCAN", "program": "our DFT code", "energy_above_hull_meV_per_atom": 34, "magnetic_order": "none"}, "notes_on_the_results": {"notes": ["Within 1.5 eV of the Fermi level the density of states, per eV and atom and averaged over about 0.1 eV, is highest (1.11) at −1.35 eV. Within 1.5 eV of the Fermi level it is lowest (0.18) at +0.60 eV."]}, "run_times": {"this_property": ["Our DFT code, r²SCAN single point with density of states (20 atoms, 144 k-points, 833-point k-mesh for the density of states): 80 s on 16 vCPUs (Intel Xeon)."]}}